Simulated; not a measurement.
{"formula": "Ba2ZnUTe5", "space_group": "Cmc2_1", "property": "orbital make-up of the electronic states", "method": {"name": "r²SCAN+rVV10, with Löwdin's projections of the states", "program": "our DFT code", "known_error": "In our tests on 61 crystals, our DFT code and VASP agreed within 0.05 eV on a centre and 1 point on a share nine times in ten, but another choice of orbitals often changes a share by 10 to 60% of itself, and typically moves a centre by 0.1 eV, or by 0.3 for an early metal's d and 0.7 for a metal's p."}, "notes": ["Our DFT code projects the states on free atoms' orbitals, made orthogonal by Löwdin's method, and our own script averages over energy, so counts and shares are approximate.", "A shell's centre is the mean energy of the middle 80% of its filled states, over all its element's atoms, and its marks are the means around their 10% and 90% points. Its count includes its share of the bonds, so a formally empty shell has one too.", "In our tests against measurement (in arXiv:1505.05245 and arXiv:2007.11150), r²SCAN put the d states of Zn and Cd 1.6 to 3.2 eV too high.", "Energies are from the valence-band top, and states are counted down to −12 eV, or −17 for Ba 5p, Zn 3d, U 6d, Te 5s and Te 5p. A shell may have gaps between its marks, so its centre is a mean and needn't be a level. Weight in a distant band can pull a mark far out, and the centre too.", "In reality the 5f states of U are much changed by spin–orbit coupling and by correlation, which are left out, so their figures are only a rough guide.", "The shares of the highest filled and the lowest empty state are means over any states that are degenerate with them. Those within 0.3 eV can differ, since a flatter band nearby can outweigh that state.", "The rest of the states lies in shells that aren't named, such as most elements' outer s, or in no orbital, as between the atoms. Most metals' empty p shells aren't projected on, so their neighbours' counts and shares take in part of that weight.", "The empty d shell of Ba is projected on for the shares, and not for the counts.", "The d shells of Ba and U are wide enough to take in part of the neighbours' states, so their weight in the filled states can be too high.", "These states are calculated without spin–orbit coupling, which would split Ba 5p and Te 5p.", "The remaining notes are on the crystal's structure and ground state.", "A partly filled 5f shell has several states in r²SCAN, and a calculation can end in one that is up to 0.1 eV per atom above the lowest, with another gap and another ranking of the magnetic orders.", "The ground state's moments on uranium are the spins alone, without the orbital moments that spin–orbit coupling brings. The real moments on uranium, and their order, may be quite different, or they may vanish.", "r²SCAN+rVV10 can choose the wrong magnetic order, or give one to a crystal that really has none."], "caution": "The crystal's structure or ground state is in some doubt; see the notes after the results.", "structure": {"cell": {"a": 4.553, "b": 19.795, "c": 14.075}, "sites": [["Ba", "4a", 0, 0.1172, 0], ["Ba", "4a", 0, 0.1217, 0.3658], ["Zn", "4a", 0, 0.4395, 0.2622], ["U", "4a", 0, 0.1984, 0.6725], ["Te", "4a", 0, 0.045, 0.659], ["Te", "4a", 0, 0.2979, 0.026], ["Te", "4a", 0, 0.3062, 0.3243], ["Te", "4a", 0, 0.3503, 0.6817], ["Te", "4a", 0, 0.5007, 0.424]], "relaxed_in": "r²SCAN+rVV10", "starting_structure": "a calculated one from the Alexandria database"}, "values": {"filled_shells": {"Ba 5p": {"electrons_per_atom": 6.0, "centre_eV": -13.31, "lower_mark_eV": -13.5, "upper_mark_eV": -12.7}, "Zn 3d": {"electrons_per_atom": 10.0, "centre_eV": -7.11, "lower_mark_eV": -7.2, "upper_mark_eV": -7.0}, "U 6d": {"electrons_per_atom": 2.5, "centre_eV": null, "lower_mark_eV": null, "upper_mark_eV": -1.5}, "U 5f": {"electrons_per_atom": 3.0, "centre_eV": -0.85, "lower_mark_eV": -1.9, "upper_mark_eV": -0.4}, "Te 5s": {"electrons_per_atom": 1.8, "centre_eV": -10.57, "lower_mark_eV": -11.4, "upper_mark_eV": -9.1}, "Te 5p": {"electrons_per_atom": 4.9, "centre_eV": -2.1, "lower_mark_eV": -3.7, "upper_mark_eV": -1.0}}, "shares_within_0.3_eV_of_the_valence_band_top_percent": {"U 5f": 71, "Te 5p": 22, "U 6d": 3, "Ba 5d": 2, "the rest": 1}, "shares_within_0.3_eV_of_the_conduction_band_bottom_percent": {"U 5f": 70, "Te 5p": 23, "Ba 5d": 3, "U 6d": 1, "Te 5s": 1, "the rest": 3}, "shares_of_the_highest_filled_state_percent": {"U 5f": 68, "Te 5p": 31, "the rest": 1}, "shares_of_the_lowest_empty_state_percent": {"U 5f": 78, "Te 5p": 17, "Ba 5d": 2, "Te 5s": 1, "the rest": 3}}, "ground_state": {"method": "r²SCAN+rVV10", "program": "our DFT code", "energy_above_hull_meV_per_atom": 4, "magnetic_order": "antiferromagnetic"}, "notes_on_the_results": {"notes": ["Part of U 6d lies far down, among the s bands, which pull its lower mark down to −10.7 eV, and can pull its centre too, which comes out at −3.56 eV, so neither is given as a value.", "The highest energy at which Ba 5p holds most of the states is −13.12 eV, and the next band begins 1.45 eV above that.", "The remaining notes are on the crystal's structure and ground state.", "The ground state's band edges weren't searched for again with spin–orbit coupling, so its gap with that may be too wide.", "In r²SCAN+rVV10, a gap as narrow as this crystal's is often half the real one, or less."]}, "run_times": {"this_property": ["Our DFT code, r²SCAN+rVV10 single point with density of states, 2 runs (36 atoms, 63 k-points, 144-point k-mesh for the density of states, spin-polarised): 25 to 33 min each on 16 vCPUs (Intel Xeon).", "Our DFT code, r²SCAN+rVV10 single point with density of states, 2 runs (36 atoms, 81 k-points, 144-point k-mesh for the density of states, spin-polarised): 24 to 25 min each on 32 vCPUs (Intel Xeon).", "Together these used 42 vCPU-hours.", "Of these, the runs added for the analysis of the shells (methods run: r²SCAN+rVV10) used 19 vCPU-hours.", "Of these, the runs added for the analysis of the band edges (methods run: r²SCAN+rVV10) used 22 vCPU-hours.", "A calculation may also rest on runs that weren't added for it."]}}